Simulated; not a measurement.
{"formula": "Nb2Fe3Ga", "space_group": "P6_3/mmc", "property": "altermagnetism and spin splitting", "method": {"name": "r²SCAN", "program": "dft", "known_error": "Its classing of a given order agreed with a second analysis for all 137 antiferromagnets in our tests, so it is as sure as the calculated order and structure."}, "notes": ["The remaining notes are on the crystal's structure and ground state.", "r²SCAN puts the magnetic metals Cr, Fe and Co too low in energy beside many of their compounds, so one that has been made can seem unstable, most of all where that element is among its competing phases.", "r²SCAN can give a metal moments that are too large, or that the real one lacks, and can choose the wrong order."], "structure": {"cell": {"a": 4.866, "c": 8.13}, "sites": [["Nb", "4f", "1/3", "2/3", 0.0634], ["Fe", "6h", 0.8286, 0.6572, 0.25], ["Ga", "2a", 0, 0, 0]], "relaxed_in": "r²SCAN", "starting_structure": "a calculated one, made by putting other elements into a structure from the Materials Project or the Crystallography Open Database and relaxing it with the learned potential PET-OMat"}, "values": {"is_altermagnet": false, "largest_spin_moment_within_a_sphere_μB": 2.41, "best_other_order_less_best_altermagnet_meV_per_magnetic_atom": -255}, "ground_state": {"method": "r²SCAN", "program": "dft", "energy_above_hull_meV_per_atom": 7, "magnetic_order": "antiferromagnetic"}, "notes_on_the_results": {"notes": ["In the calculated order, spins are parallel out to 4.22 Å, and opposed in all of the Fe–Fe pairs at 4.31 Å and in none at 4.87 Å. The real crystal's pattern can be another.", "It isn't an altermagnet, since an inversion takes one spin's atoms to the other's, which makes the two spins' bands the same at every k-point. Of the orders that were searched, the best altermagnet lies 255 meV per Fe higher. That compares the best order of each sort on the structure and k-points of the search's rougher runs, and so leaves out what each gains by relaxing."]}}